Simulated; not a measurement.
{"formula": "VCoSn", "space_group": "F-43m", "property": "piezoelectric response", "method": {"name": "r²SCAN, from the Berry phases and stresses of strained cells, the Born charges and the vibrations at Γ, at 0 K", "program": "dft", "known_error": "In our tests of r²SCAN on three crystals like wurtzite, d₃₃ was 2 to 20% from the measured one, and a soft crystal's coefficients, or those whose electrons' and atoms' parts largely cancel, can be much further off."}, "notes": ["The coefficients are the independent ones of one domain, in Voigt's notation, with x along a and y in the plane of a and b. e is for a held strain, and d for a free crystal. Both change sign in the inverted crystal.", "The values leave out spin–orbit coupling.", "The remaining notes are on the crystal's structure and ground state.", "r²SCAN puts the magnetic metals Cr, Fe and Co too low in energy beside many of their compounds, so one that has been made can seem unstable, most of all where that element is among its competing phases.", "In an intermetallic compound, boride, carbide or silicide of a transition metal, the gap in r²SCAN can be too wide as well as too narrow."], "values": {"largest_longitudinal_e_C_per_m2": 3.22, "largest_longitudinal_d_pC_per_N": 32.6, "largest_shear_d_pC_per_N": 56.5, "size_of_hydrostatic_d_pC_per_N": 0.0, "largest_longitudinal_g_mV_m_per_N": 59.2, "largest_thickness_coupling_k2_percent": 10.3, "largest_shear_thickness_coupling_k2_percent": 28.6, "largest_clamped_film_e31f_C_per_m2": 4.07, "largest_harvesting_figure_GPa": 36.3, "e_C_per_m2": {"e14": -2.79}, "d_pC_per_N": {"d14": -56.5}, "elastic_constants_GPa": {"C11": 286, "C12": 102, "C44": 49.5}}, "structure": {"cell": {"a": 5.762}, "sites": [["V", "4a", 0, 0, 0], ["Co", "4c", 0.25, 0.25, 0.25], ["Sn", "4b", 0.5, 0.5, 0.5]], "relaxed_in": "r²SCAN", "starting_structure": "a calculated one from the Alexandria database"}, "ground_state": {"method": "r²SCAN", "program": "dft", "energy_above_hull_meV_per_atom": 11, "magnetic_order": "none"}, "notes_on_the_results": {"notes": ["The longitudinal e is largest in size along [111], at −3.22 C/m². Of that, −0.77 comes from the electrons with the atoms held, and −2.45 from the atoms' shifts, to which the vibration at 266 cm⁻¹ (74% Co and 18% Sn, by kinetic energy) gives −2.77.", "A plate's most nearly longitudinal thickness vibration has a coupling k² of up to 10.3%, with the plate's normal along [111]. Along it, the static permittivity with the cell held is 44.4, and the stiffness against stretching is 229 GPa. A shear thickness vibration's k² is up to 28.6%, with the normal along [110]. Its motion is along (x, y, z) = (0.00, 0.00, 1.00), with an e of 2.79 C/m² in size and a stiffness at zero field of 49.5 GPa. The static permittivity along that normal is 44.4.", "In a film that its substrate holds in the plane, the transverse coefficient e₃₁,f, which is the charge on its faces for a stretch in the plane, is up to 4.07 C/m² in size, with the film's normal along (x, y, z) = (0.42, 0.42, 0.81). With that normal, e₃₁,f is +4.07 C/m² for a stretch along (x, y, z) = (0.71, −0.71, 0.00), against +1.57 for one across that. Of the +4.07, +0.97 comes from the electrons with the atoms held, and +3.10 from the atoms' shifts, to which the vibration at 266 cm⁻¹ (74% Co and 18% Sn, by kinetic energy) gives +3.50. The harvesting figure e₃₁,f²/ε is up to 36.3 GPa, with the normal along (x, y, z) = (0.43, 0.43, 0.80), where the film's relative permittivity is 51.4.", "In size, the largest longitudinal d is 32.6 pC/N, along [111]. The largest voltage coefficient g of a plate with electrodes on its faces, which is d over the free crystal's permittivity, both along its normal, is 59.2 mV m/N, along [111]. The largest shear coefficient of any cut is 56.5 pC/N in size, with the field along [001], and the shear in the plane normal to the field. The crystal isn't polar, so an equal pressure on all sides gives no polarisation."]}, "run_times": {"this_property": ["r²SCAN DFPT Γ-point phonons, permittivity and Born charges with their ground state (3 atoms, 8×8×8 k-mesh, further k-points of its own for the field's response): 20 s on 4 vCPUs (AMD EPYC).", "r²SCAN single point with Berry-phase polarisation, 3 runs (3 atoms, 8×8×8 k-mesh): 4 to 8 s each on 4 vCPUs (AMD EPYC), summing to 17 s.", "Together these used 2.5 vCPU-minutes."]}}